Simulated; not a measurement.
{"formula": "Rh2GaAl", "space_group": "Fm-3m", "property": "Bader charges", "method": {"name": "r²SCAN, with Bader's analysis of the density", "program": "our DFT code", "known_error": "In our tests on over 100 crystals, our DFT code's and VASP's mean charges of an element differed by 0.01 e in the median, and by about 0.3 e at most, in perchlorates, where our DFT code's match a calculation with all the electrons."}, "notes": ["A Bader charge is not an oxidation state: in a salt it's usually smaller, and in an alloy it also counts how the atoms share the space.", "Our own script averages the atoms' charges, and gives any maximum of the density on a bond between two like atoms of a non-metal or metalloid to those atoms.", "Electrons between the atoms, as in an electride, count as an atom's unless the density has a maximum there."], "structure": {"cell": {"a": 5.977}, "sites": [["Rh", "8c", 0.25, 0.25, 0.25], ["Ga", "4a", 0, 0, 0], ["Al", "4b", 0.5, 0.5, 0.5]], "relaxed_in": "r²SCAN", "starting_structure": "a calculated one from the Open Quantum Materials Database"}, "values": {"mean_charges_e": {"Rh": -1.35, "Ga": 0.63, "Al": 2.07}, "mean_basin_volumes_Å3": {"Rh": 18.7, "Ga": 10.8, "Al": 5.1}}, "ground_state": {"method": "r²SCAN", "program": "our DFT code", "energy_above_hull_meV_per_atom": 2, "magnetic_order": "none"}, "run_times": {"this_property": ["Our DFT code, r²SCAN single point with Bader charges (4 atoms, 16×16×16 k-mesh): 8 s on 4 vCPUs (AMD EPYC)."]}}